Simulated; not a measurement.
{"material": "amorphous Hf₆₂Zr₃₈ oxide", "family": "optical oxide films and glasses", "design": {"base": "Hf", "second": "Zr", "second_percent": 38, "third": null, "third_percent": 0, "fourth": null, "fourth_percent": 0}, "nominal_atomic_percent": {"Hf": 20.67, "O": 66.67, "Zr": 12.67}, "method": "One cell of this glass, which learned potentials quenched from the melt and DFT then relaxed. One cell's values scatter about the glass's. Springs kept the hot anions from pairing. So fast a quench leaves more disorder than a real glass has, and the composition may really crystallise or unmix. VASP then calculated the cells in r²SCAN+rVV10 at one k-point, without spin. A cell counts as relaxed if no force is over 0.15 eV/Å. A learned potential proposes how the ions follow a strain or a field, and directions in which it slides are pinned. That can leave one cell's modulus a fifth too high. The moduli are Voigt's averages, an upper bound. Neighbours are counted within 1.32 times the cation's usual distance to its three nearest anions, and their means are over the cations. The mean bond length averages each kind of bond's median. The formation energy is from the elements' crystals and molecules, whose runs had their own cutoff and k-meshes, with no correction. The electrons' responses are plain r²SCAN's. The spectrum is of independent electrons on a finer mesh, with the empty bands raised by HSE06's shift. Tauc's line is fitted where α is 30,000 to 200,000 per cm, and no gap is given where it ends well below the cells' lowest transitions. The index is at 633 nm, from ε∞ in a finite field, with that spectrum's dispersion.", "check_against_measurements": {"summary": "Against measurements on dense films and bulk glasses of oxides and oxynitrides, this method's mean error, and its root-mean-square error in a change, were: density 1% low and 5% (45 cases); Young's modulus 18% low and 21% (29 cases); index 1% high and 3% (34 cases); dielectric constant κ 3% low and 37% (76 cases); Tauc gap 13% low and 23% (31 cases, and 1 with no value). Over amorphous materials of all sorts, they were 1% high and 2% for 50 bond lengths, and 1% high and 13% for 53 coordination numbers. No formation energy or thermal conductivity was compared.", "properties": {"density": {"bar": "met", "least_change_taken_as_resolved": "12%"}, "Young's modulus": {"bar": "missed, with an error in a change of 21% (23% among films), against a bar of 11% and 64% for predicting no change", "least_change_taken_as_resolved": "26%"}, "refractive index": {"bar": "missed, with an error in a change of 4.1% among films, against a bar of 3.5% and 19% for predicting no change", "least_change_taken_as_resolved": "7%"}, "dielectric constant κ": {"bar": "missed, with an error in a change of 37% (45% among films), against a bar of 15% and 90% for predicting no change", "least_change_taken_as_resolved": "57%"}, "Tauc gap": {"bar": "missed, with an error in a change of 23%, against a bar of 9% and 39% for predicting no change", "least_change_taken_as_resolved": "26%"}, "mean bond length": {"bar": "missed, with an error in a change of 2.7% among films, against a bar of 2% and 22% for predicting no change", "least_change_taken_as_resolved": "4%"}, "mean coordination number": {"bar": "missed, with an error in a change of 13% (15% among films), against a bar of 10% and 69% for predicting no change", "least_change_taken_as_resolved": "17%"}}}, "known_limit": "In the comparison with measurements, five of nine films with much La or Zr had a calculated κ of 1.6 to 1.8 times the measured one, though two of LaLuO₃ had a third too little. So a rise in κ that comes from adding either may not be real.", "atoms_in_the_cell": {"Hf": 21, "O": 68, "Zr": 13}, "density_g_per_cm3": 7.773, "youngs_modulus_gpa": 138.33, "mean_coordination": 6.382, "mean_bond_length_angstrom": 2.113, "formation_energy_ev_per_atom": -3.689, "static_dielectric_constant": 18.998, "refractive_index": 2.11, "tauc_gap_ev": 5.346, "bulk_modulus_gpa": 127.244, "shear_modulus_gpa": 52.445, "electronic_dielectric_constant": 4.316, "hse06_gap_between_levels_at_gamma_ev": 5.183, "failures": [], "structure_from_the_learned_potential": {"cubic_cell_side_angstrom": 10.903, "positions_angstrom": {"Hf": [[6.634, 10.872, 7.919], [5.148, 6.054, 0.547], [1.587, 0.876, 2.122], [8.19, 1.336, 5.614], [3.071, 9.187, 4.768], [9.807, 10.423, 7.712], [8.85, 9.047, 4.931], [8.633, 6.373, 0.84], [8.516, 7.032, 8.147], [10.691, 3.31, 4.069], [4.644, 0.173, 10.279], [5.514, 5.118, 8.338], [3.193, 3.284, 10.84], [3.72, 7.995, 8.949], [8.896, 9.36, 10.547], [3.265, 4.107, 3.375], [6.752, 3.086, 10.782], [8.731, 1.273, 2.307], [6.699, 9.378, 2.051], [0.378, 6.432, 3.625], [3.185, 9.05, 1.397]], "O": [[3.976, 5.911, 3.876], [0.944, 0.059, 7.851], [6.255, 1.183, 9.452], [10.269, 8.216, 3.74], [4.536, 7.855, 5.467], [5.076, 9.805, 8.57], [8.099, 7.41, 10.091], [9.988, 5.2, 4.672], [6.1, 7.246, 1.872], [8.177, 3.336, 6.345], [0.03, 3.238, 8.857], [3.087, 0.197, 5.38], [4.215, 8.733, 3.115], [8.478, 1.264, 7.856], [10.128, 6.026, 2.097], [8.017, 10.174, 6.394], [7.895, 10.684, 0.914], [3.133, 1.4, 9.701], [8.805, 2.735, 10.482], [7.125, 8.541, 3.961], [10.553, 8.146, 0.188], [5.949, 0.032, 3.052], [10.088, 5.46, 10.546], [10.239, 10.686, 9.794], [1.533, 4.594, 0.435], [10.702, 9.277, 6.123], [8.485, 10.895, 3.892], [2.89, 2.519, 2.088], [1.07, 1.665, 3.949], [7.98, 9.627, 8.789], [6.878, 6.146, 7.274], [1.314, 4.614, 3.436], [2.572, 2.145, 7.058], [7.223, 4.056, 9.0], [9.354, 5.312, 7.719], [3.389, 7.273, 0.243], [8.823, 2.479, 4.036], [4.672, 2.705, 4.061], [6.832, 5.573, 4.379], [1.304, 5.854, 6.807], [10.228, 2.832, 2.012], [3.554, 0.217, 1.517], [3.028, 9.693, 9.989], [8.557, 8.401, 1.573], [10.443, 0.158, 2.042], [1.82, 9.854, 3.172], [1.468, 7.497, 1.971], [1.147, 1.829, 0.235], [7.109, 5.031, 0.722], [5.178, 3.627, 7.104], [5.021, 4.286, 10.197], [1.774, 7.512, 4.906], [5.367, 6.869, 9.607], [5.238, 9.503, 0.62], [10.117, 8.313, 8.358], [1.391, 10.052, 0.777], [6.107, 1.105, 6.25], [2.706, 4.082, 9.071], [2.679, 8.588, 7.116], [3.953, 6.269, 7.667], [0.383, 3.032, 5.999], [7.001, 2.303, 1.812], [3.051, 4.167, 5.55], [1.692, 7.303, 9.177], [4.946, 2.08, 0.418], [8.744, 7.359, 6.071], [4.057, 4.664, 1.54], [10.09, 0.805, 6.023]], "Zr": [[1.053, 6.581, 0.069], [0.853, 7.828, 7.191], [1.527, 3.921, 7.534], [8.919, 3.27, 8.312], [10.691, 3.472, 0.117], [1.234, 1.046, 5.986], [10.867, 9.073, 2.017], [8.207, 5.287, 5.718], [3.197, 6.211, 5.831], [5.67, 7.108, 3.939], [1.446, 0.188, 9.835], [5.052, 1.573, 2.393], [4.357, 2.274, 6.053]]}}, "structure_relaxed_by_dft": {"cubic_cell_side_angstrom": 10.876, "positions_angstrom": {"Hf": [[6.611, 10.835, 7.9], [5.15, 6.035, 0.541], [1.583, 0.875, 2.116], [8.148, 1.331, 5.597], [3.089, 9.168, 4.741], [9.771, 10.393, 7.701], [8.833, 9.028, 4.919], [8.589, 6.381, 0.871], [8.481, 7.029, 8.14], [10.652, 3.304, 4.063], [4.63, 0.17, 10.269], [5.496, 5.094, 8.313], [3.184, 3.281, 10.806], [3.734, 7.978, 8.923], [8.861, 9.351, 10.526], [3.245, 4.098, 3.364], [6.733, 3.068, 10.745], [8.711, 1.279, 2.295], [6.678, 9.365, 2.069], [0.392, 6.419, 3.63], [3.173, 9.014, 1.387]], "O": [[3.971, 5.893, 3.867], [0.94, 0.036, 7.833], [6.241, 1.176, 9.432], [10.252, 8.192, 3.74], [4.543, 7.832, 5.454], [5.059, 9.751, 8.549], [8.077, 7.401, 10.091], [9.963, 5.194, 4.656], [6.147, 7.214, 1.857], [8.165, 3.32, 6.325], [0.041, 3.227, 8.847], [3.09, 0.199, 5.364], [4.235, 8.694, 3.088], [8.443, 1.247, 7.843], [10.109, 6.031, 2.097], [7.992, 10.148, 6.381], [7.852, 10.68, 0.912], [3.122, 1.398, 9.688], [8.78, 2.721, 10.452], [7.11, 8.513, 3.961], [10.519, 8.126, 0.182], [5.919, 0.042, 3.07], [10.05, 5.458, 10.535], [10.201, 10.667, 9.78], [1.536, 4.578, 0.43], [10.684, 9.273, 6.1], [8.46, 10.853, 3.866], [2.879, 2.512, 2.075], [1.072, 1.664, 3.944], [7.947, 9.579, 8.761], [6.854, 6.136, 7.246], [1.299, 4.596, 3.416], [2.548, 2.128, 7.043], [7.197, 4.031, 8.959], [9.328, 5.302, 7.709], [3.399, 7.252, 0.234], [8.791, 2.467, 4.021], [4.654, 2.71, 4.054], [6.824, 5.53, 4.352], [1.291, 5.853, 6.763], [10.208, 2.815, 2.016], [3.552, 0.211, 1.505], [3.025, 9.665, 9.973], [8.562, 8.418, 1.596], [10.418, 0.153, 2.039], [1.831, 9.833, 3.166], [1.475, 7.479, 1.96], [1.127, 1.815, 0.24], [7.091, 5.011, 0.703], [5.155, 3.627, 7.058], [5.005, 4.275, 10.168], [1.792, 7.508, 4.87], [5.38, 6.852, 9.575], [5.237, 9.472, 0.619], [10.087, 8.305, 8.345], [1.387, 10.024, 0.778], [6.081, 1.094, 6.237], [2.706, 4.082, 9.033], [2.689, 8.568, 7.082], [3.935, 6.253, 7.652], [0.346, 3.014, 6.0], [6.981, 2.31, 1.811], [3.007, 4.155, 5.542], [1.69, 7.293, 9.146], [4.935, 2.073, 0.409], [8.733, 7.347, 6.069], [4.054, 4.649, 1.54], [10.045, 0.798, 6.004]], "Zr": [[1.042, 6.563, 0.061], [0.852, 7.821, 7.179], [1.524, 3.918, 7.49], [8.907, 3.252, 8.284], [10.658, 3.466, 0.116], [1.212, 1.025, 5.967], [10.833, 9.045, 2.011], [8.189, 5.277, 5.715], [3.191, 6.207, 5.816], [5.67, 7.073, 3.923], [1.433, 0.182, 9.809], [5.039, 1.587, 2.389], [4.33, 2.252, 6.029]]}}, "run_times": ["melt and quench on the learned potential PET-MAD-S 1.6 (with VASP's single points, to correct its pressure), 5 runs (102 atoms): 7,560 to 8,184 s each on 4 vCPUs (AMD EPYC).", "r²SCAN+rVV10 relaxation in VASP, 6 runs (99 to 102 atoms): 311 to 1,099 s each on 16 vCPUs (AMD EPYC, Intel Xeon).", "r²SCAN response to a field in VASP, 4 runs (102 atoms): 1,179 to 2,175 s each on 16 vCPUs (AMD EPYC, Intel Xeon).", "r²SCAN+rVV10 force constants in VASP, 4 runs (102 atoms): 566 to 886 s each on 16 vCPUs (AMD EPYC).", "r²SCAN+rVV10 elastic constants in VASP, 6 runs (99 to 102 atoms): 871 to 1,364 s each on 16 vCPUs (AMD EPYC, Intel Xeon).", "HSE06 levels in VASP, 4 runs (102 atoms): 227 to 380 s each on 16 vCPUs (AMD EPYC).", "r²SCAN optical spectrum in VASP, 4 runs (102 atoms): 579 to 1,205 s each on 16 vCPUs (AMD EPYC, Intel Xeon).", "melt and quench on the learned potential PET-MAD-S 1.6 (99 atoms): 6,242 s on 4 vCPUs (AMD EPYC)."]}